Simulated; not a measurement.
{"formula": "MgGa4O7", "space_group": "C2/c", "property": "surface energy and band edges", "of": {"face": "(4 0 -1)", "termination": "MgGa4O7, with MgGa4O7 at 1.49 Å beneath it as cut"}, "method": {"name": "r²SCAN on a slab, with HSE06 for the band edges that are marked so", "program": "dft", "known_error": "In our tests on ten faces, ionisation energies were on average 0.4 eV off in HSE06 and 0.8 in r²SCAN, and up to 1.1 and 1.7 too low (MgO), and seven faces' affinities 0.3 and 0.4 eV off on average, and up to 0.9 and 1.2; the surface energy is untested."}, "notes": ["The cut parts groups that share a corner in the crystal, and leaves the bridging O on only one of them. Such a face may bond again in a way that wasn't found, and lie much lower.", "The band edges are the crystal's own, and leave out the face's states in the gap.", "The cut breaks 8.1 Ga–O (1.84 to 1.88 Å) and 2.0 Mg–O (2.01 Å) bonds per nm², for the two new faces together.", "The slab is bare and stoichiometric. A learned potential (PET-OMat) chose its cut and starting positions, from which r²SCAN relaxed it, with its middle held. A reconstruction may have been missed.", "The remaining notes are on the crystal's structure and ground state.", "The gap in r²SCAN is typically 20 to 30% too narrow, by our tests."], "structure": {"cell": {"a": 12.581, "b": 8.856, "c": 5.471, "beta": 104.97}, "sites": [["Mg", "4e", 0, 0.2194, 0.25], ["Ga", "8f", 0.1212, 0.4359, 0.7133], ["Ga", "8f", 0.1465, 0.0836, 0.8319], ["O", "4e", 0, 0.4541, 0.25], ["O", "8f", 0.1014, 0.2414, 0.6141], ["O", "8f", 0.1053, 0.0849, 0.1302], ["O", "8f", 0.1994, 0.4364, 0.0553]], "relaxed_in": "r²SCAN", "starting_structure": "a guess, made by putting other elements into another crystal's structure, and relaxing or resizing it with learned potentials", "slab": {"atoms": 144, "thickness_A": 17.9, "surface_cell": {"a": 8.86, "b": 11.97, "gamma": 111.7}}}, "values": {"surface_energy_J_per_m2": 1.31, "ionisation_energy_eV": 7.81, "electron_affinity_eV": 4.46, "ionisation_energy_hse06_eV": 8.62, "electron_affinity_hse06_eV": 4.11, "gap_at_face_eV": 2.07, "filled_surface_states_above_valence_top_eV": 1.28, "tensile_surface_stress_averaged_over_directions_N_per_m": -0.2, "outer_atoms_move_out_from_slab_middle_A": {"O": {"least": -0.22, "greatest": 0.31}, "Ga": {"least": -0.72, "greatest": -0.11}, "Mg": -0.28}}, "ground_state": {"method": "r²SCAN", "program": "dft", "energy_above_hull_meV_per_atom": 41, "magnetic_order": "none"}, "notes_on_the_results": {"notes": ["Relaxing forms new Ga–O bonds of 1.91 Å in place of severed ones."]}, "run_times": {"this_property": ["The learned potential PET-OMat, first guess at the structure, which DFT may not use (24 atoms): 9 s on 4 vCPUs (AMD EPYC).", "The learned potential PET-OMat, screening and relaxations of candidate slabs, 4 runs: from 1.8 min (at most 128 atoms, 1 face) to 12 min (at most 128 atoms, 14 faces) on 16 vCPUs, summing to 21 min.", "r²SCAN relaxation in a fixed cell, 5 runs (cell with vacuum): from 13 s (48 atoms, 6 k-points, 6 steps) to 73 s (144 atoms, 4 k-points, 7 steps) on 16 vCPUs (AMD EPYC), summing to 3.4 min.", "r²SCAN single point, 7 runs (cell with vacuum): from 14 s (72 atoms, 4 k-points) to 72 s (144 atoms, 6 k-points) on 16 vCPUs (AMD EPYC), summing to 3.7 min.", "r²SCAN single point, 3 runs (24 atoms): from 15 s (54 k-points) to 25 s (48 k-points) on 4 vCPUs (AMD EPYC), summing to 55 s.", "r²SCAN single point with band energies, 2 runs (6 k-points, bands at 17 k-points, cell with vacuum): 83 s (120 atoms) and 2.5 min (144 atoms) on 16 vCPUs (AMD EPYC).", "r²SCAN single point with band energies, 2 runs (24 atoms, bands at 1 k-point): 9 s (30 k-points) and 9 s (36 k-points) on 4 vCPUs (AMD EPYC).", "HSE06 single point with band energies (24 atoms, 30 k-points, bands at 2 k-points): 36 s on 16 vCPUs (AMD EPYC).", "HSE06 single point, 2 runs (4 k-points, cell with vacuum): 1.9 min (72 atoms) and 3.3 min (96 atoms) on 16 vCPUs (AMD EPYC).", "Together these used 10 vCPU-hours.", "These runs were for 3 cuts of its faces together."]}}